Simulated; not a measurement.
{"series": "Responses to fields and strains: Al0.75Sc0.25N with n In on cation sites, in a cell of 48 formula units, stress-free", "what_changes": "the number n", "about": "These values are gathered from the members' own records, and the series may have further members that aren't given here. A pair of members is compared in the methods that have both. The methods disagree on it if two put it in opposite orders, each by more than any stated margin, and it's otherwise too close to tell if one is within that margin. Signs are counted likewise. A percentage is null where the mean size is within the margin. Agreement between methods doesn't show that they're right.", "quantities": [{"quantity": "the wurtzite phase's static permittivity along c", "methods_and_checks": ["DFT, for one domain at 0 K, from structures that the learned potential PET-MAD proposed. Each functional has its own relaxations. Against measurements, the static permittivity of stress-free cells in r²SCAN+rVV10 had errors of −35 to +15% (9 values) in AlN and its alloys."], "members": [{"member": "n = 0 (Al36Sc12N48)", "r²SCAN+rVV10": 11.97, "r²SCAN": 11.98, "PBEsol": 12.8, "LDA": 12.58, "HSE06": 11.86}, {"member": "n = 1 (Al35Sc12InN48)", "r²SCAN+rVV10": 11.94, "r²SCAN": 11.96, "PBEsol": 12.75, "LDA": 12.51, "HSE06": 11.82}, {"member": "n = 2 (Al34Sc12In2N48)", "r²SCAN+rVV10": 11.98, "r²SCAN": 12.01, "PBEsol": 12.78, "LDA": 12.53, "HSE06": 11.86}, {"member": "n = 4 (Al32Sc12In4N48)", "r²SCAN+rVV10": 12.09, "r²SCAN": 12.12, "PBEsol": 12.87, "LDA": 12.6, "HSE06": 11.93}, {"member": "n = 6 (Al30Sc12In6N48)", "r²SCAN+rVV10": 12.19, "r²SCAN": 12.22, "PBEsol": 12.94, "LDA": 12.66, "HSE06": 11.99}, {"member": "n = 8 (Al28Sc12In8N48)", "r²SCAN+rVV10": 12.15, "r²SCAN": 12.19, "PBEsol": 12.9, "LDA": 12.6, "HSE06": 11.93}], "agreement": {"margin": 0.05, "all methods": {"on_each_member's_sign": {"agree": 6, "disagree": 0}, "on_each_pair's_order": {"agree": 8, "disagree": 0, "too_close_to_tell": 7}}, "r²SCAN against r²SCAN+rVV10": {"on_each_member's_sign": {"agree": 6, "disagree": 0}, "on_each_pair's_order": {"agree": 11, "disagree": 0, "too_close_to_tell": 4}, "mean_difference": 0.0267, "mean_absolute_difference_as_percent_of_the_mean_size": 0.2, "mean_absolute_difference_in_changes_between_members_as_percent_of_their_mean_size": 9.5}, "PBEsol against r²SCAN+rVV10": {"on_each_member's_sign": {"agree": 6, "disagree": 0}, "on_each_pair's_order": {"agree": 10, "disagree": 0, "too_close_to_tell": 5}, "mean_difference": 0.787, "mean_absolute_difference_as_percent_of_the_mean_size": 6.5, "mean_absolute_difference_in_changes_between_members_as_percent_of_their_mean_size": 31.6}, "LDA against r²SCAN+rVV10": {"on_each_member's_sign": {"agree": 6, "disagree": 0}, "on_each_pair's_order": {"agree": 8, "disagree": 0, "too_close_to_tell": 7}, "mean_difference": 0.527, "mean_absolute_difference_as_percent_of_the_mean_size": 4.4, "mean_absolute_difference_in_changes_between_members_as_percent_of_their_mean_size": 60.0}, "HSE06 against r²SCAN+rVV10": {"on_each_member's_sign": {"agree": 6, "disagree": 0}, "on_each_pair's_order": {"agree": 10, "disagree": 0, "too_close_to_tell": 5}, "mean_difference": -0.155, "mean_absolute_difference_as_percent_of_the_mean_size": 1.3, "mean_absolute_difference_in_changes_between_members_as_percent_of_their_mean_size": 43.7}}}, {"quantity": "the wurtzite phase's e33, in C/m²", "methods_and_checks": ["DFT, for one domain at 0 K, from structures that the learned potential PET-MAD proposed. Each functional has its own relaxations. Against measurements, the constants e of stress-free cells in r²SCAN+rVV10 had errors of −13 to +24% (14 values) in AlN and its alloys."], "members": [{"member": "n = 0 (Al36Sc12N48)", "r²SCAN+rVV10": 2.25, "r²SCAN": 2.17, "PBEsol": 2.36, "LDA": 2.49, "HSE06": 2.27}, {"member": "n = 1 (Al35Sc12InN48)", "r²SCAN+rVV10": 2.16, "r²SCAN": 2.09, "PBEsol": 2.27, "LDA": 2.38, "HSE06": 2.18}, {"member": "n = 2 (Al34Sc12In2N48)", "r²SCAN+rVV10": 2.12, "r²SCAN": 2.04, "PBEsol": 2.21, "LDA": 2.32, "HSE06": 2.13}, {"member": "n = 4 (Al32Sc12In4N48)", "r²SCAN+rVV10": 2.07, "r²SCAN": 1.99, "PBEsol": 2.14, "LDA": 2.25, "HSE06": 2.07}, {"member": "n = 6 (Al30Sc12In6N48)", "r²SCAN+rVV10": 2.03, "r²SCAN": 1.95, "PBEsol": 2.07, "LDA": 2.18, "HSE06": 2.01}, {"member": "n = 8 (Al28Sc12In8N48)", "r²SCAN+rVV10": 1.94, "r²SCAN": 1.87, "PBEsol": 1.97, "LDA": 2.07, "HSE06": 1.92}], "agreement": {"margin": 0.015, "all methods": {"on_each_member's_sign": {"agree": 6, "disagree": 0}, "on_each_pair's_order": {"agree": 15, "disagree": 0}}, "r²SCAN against r²SCAN+rVV10": {"on_each_member's_sign": {"agree": 6, "disagree": 0}, "on_each_pair's_order": {"agree": 15, "disagree": 0}, "mean_difference": -0.0767, "mean_absolute_difference_as_percent_of_the_mean_size": 3.7, "mean_absolute_difference_in_changes_between_members_as_percent_of_their_mean_size": 4.0}, "PBEsol against r²SCAN+rVV10": {"on_each_member's_sign": {"agree": 6, "disagree": 0}, "on_each_pair's_order": {"agree": 15, "disagree": 0}, "mean_difference": 0.075, "mean_absolute_difference_as_percent_of_the_mean_size": 3.6, "mean_absolute_difference_in_changes_between_members_as_percent_of_their_mean_size": 31.7}, "LDA against r²SCAN+rVV10": {"on_each_member's_sign": {"agree": 6, "disagree": 0}, "on_each_pair's_order": {"agree": 15, "disagree": 0}, "mean_difference": 0.187, "mean_absolute_difference_as_percent_of_the_mean_size": 8.9, "mean_absolute_difference_in_changes_between_members_as_percent_of_their_mean_size": 39.2}, "HSE06 against r²SCAN+rVV10": {"on_each_member's_sign": {"agree": 6, "disagree": 0}, "on_each_pair's_order": {"agree": 15, "disagree": 0}, "mean_difference": 0.00167, "mean_absolute_difference_as_percent_of_the_mean_size": 0.7, "mean_absolute_difference_in_changes_between_members_as_percent_of_their_mean_size": 16.6}}}, {"quantity": "the wurtzite phase's d33 with its plane clamped, in pm/V", "methods_and_checks": ["DFT, for one domain at 0 K, from structures that the learned potential PET-MAD proposed. Each functional has its own relaxations. Against measurements, the constants d of stress-free cells in r²SCAN+rVV10 had errors of −22 to +28% (9 values) in AlN and its alloys."], "members": [{"member": "n = 0 (Al36Sc12N48)", "r²SCAN+rVV10": 9.06, "r²SCAN": 8.66, "PBEsol": 10.55, "LDA": 10.84, "HSE06": 9.2}, {"member": "n = 1 (Al35Sc12InN48)", "r²SCAN+rVV10": 8.57, "r²SCAN": 8.22, "PBEsol": 9.89, "LDA": 10.1, "HSE06": 8.69}, {"member": "n = 2 (Al34Sc12In2N48)", "r²SCAN+rVV10": 8.33, "r²SCAN": 8.0, "PBEsol": 9.56, "LDA": 9.74, "HSE06": 8.44}, {"member": "n = 4 (Al32Sc12In4N48)", "r²SCAN+rVV10": 8.26, "r²SCAN": 7.92, "PBEsol": 9.3, "LDA": 9.45, "HSE06": 8.28}, {"member": "n = 6 (Al30Sc12In6N48)", "r²SCAN+rVV10": 8.27, "r²SCAN": 7.9, "PBEsol": 9.12, "LDA": 9.26, "HSE06": 8.17}, {"member": "n = 8 (Al28Sc12In8N48)", "r²SCAN+rVV10": 7.89, "r²SCAN": 7.55, "PBEsol": 8.63, "LDA": 8.76, "HSE06": 7.8}], "agreement": {"margin": 0.05, "all methods": {"on_each_member's_sign": {"agree": 6, "disagree": 0}, "on_each_pair's_order": {"agree": 14, "disagree": 0, "too_close_to_tell": 1}}, "r²SCAN against r²SCAN+rVV10": {"on_each_member's_sign": {"agree": 6, "disagree": 0}, "on_each_pair's_order": {"agree": 14, "disagree": 0, "too_close_to_tell": 1}, "mean_difference": -0.355, "mean_absolute_difference_as_percent_of_the_mean_size": 4.2, "mean_absolute_difference_in_changes_between_members_as_percent_of_their_mean_size": 6.6}, "PBEsol against r²SCAN+rVV10": {"on_each_member's_sign": {"agree": 6, "disagree": 0}, "on_each_pair's_order": {"agree": 14, "disagree": 0, "too_close_to_tell": 1}, "mean_difference": 1.11, "mean_absolute_difference_as_percent_of_the_mean_size": 13.2, "mean_absolute_difference_in_changes_between_members_as_percent_of_their_mean_size": 78.2}, "LDA against r²SCAN+rVV10": {"on_each_member's_sign": {"agree": 6, "disagree": 0}, "on_each_pair's_order": {"agree": 14, "disagree": 0, "too_close_to_tell": 1}, "mean_difference": 1.29, "mean_absolute_difference_as_percent_of_the_mean_size": 15.4, "mean_absolute_difference_in_changes_between_members_as_percent_of_their_mean_size": 93.4}, "HSE06 against r²SCAN+rVV10": {"on_each_member's_sign": {"agree": 6, "disagree": 0}, "on_each_pair's_order": {"agree": 14, "disagree": 0, "too_close_to_tell": 1}, "mean_difference": 0.0333, "mean_absolute_difference_as_percent_of_the_mean_size": 1.2, "mean_absolute_difference_in_changes_between_members_as_percent_of_their_mean_size": 28.1}}}, {"quantity": "the wurtzite phase's thickness coupling kt², in %", "methods_and_checks": ["DFT, for one domain at 0 K, from structures that the learned potential PET-MAD proposed. Each functional has its own relaxations. Against measurements, the coupling of stress-free cells in r²SCAN+rVV10 had errors of −4 to +94% (7 values) in AlN and its alloys."], "members": [{"member": "n = 0 (Al36Sc12N48)", "r²SCAN+rVV10": 16.1, "r²SCAN": 15.0, "PBEsol": 18.0, "LDA": 19.5, "HSE06": 16.6}, {"member": "n = 1 (Al35Sc12InN48)", "r²SCAN+rVV10": 14.9, "r²SCAN": 13.9, "PBEsol": 16.6, "LDA": 17.8, "HSE06": 15.3}, {"member": "n = 2 (Al34Sc12In2N48)", "r²SCAN+rVV10": 14.3, "r²SCAN": 13.3, "PBEsol": 15.7, "LDA": 16.9, "HSE06": 14.6}, {"member": "n = 4 (Al32Sc12In4N48)", "r²SCAN+rVV10": 13.8, "r²SCAN": 12.8, "PBEsol": 14.9, "LDA": 16.0, "HSE06": 13.9}, {"member": "n = 6 (Al30Sc12In6N48)", "r²SCAN+rVV10": 13.5, "r²SCAN": 12.5, "PBEsol": 14.1, "LDA": 15.2, "HSE06": 13.4}, {"member": "n = 8 (Al28Sc12In8N48)", "r²SCAN+rVV10": 12.5, "r²SCAN": 11.6, "PBEsol": 13.0, "LDA": 14.0, "HSE06": 12.4}], "agreement": {"margin": 0.15, "all methods": {"on_each_member's_sign": {"agree": 6, "disagree": 0}, "on_each_pair's_order": {"agree": 15, "disagree": 0}}, "r²SCAN against r²SCAN+rVV10": {"on_each_member's_sign": {"agree": 6, "disagree": 0}, "on_each_pair's_order": {"agree": 15, "disagree": 0}, "mean_difference": -1.0, "mean_absolute_difference_as_percent_of_the_mean_size": 7.1, "mean_absolute_difference_in_changes_between_members_as_percent_of_their_mean_size": 4.4}, "PBEsol against r²SCAN+rVV10": {"on_each_member's_sign": {"agree": 6, "disagree": 0}, "on_each_pair's_order": {"agree": 15, "disagree": 0}, "mean_difference": 1.2, "mean_absolute_difference_as_percent_of_the_mean_size": 8.5, "mean_absolute_difference_in_changes_between_members_as_percent_of_their_mean_size": 46.7}, "LDA against r²SCAN+rVV10": {"on_each_member's_sign": {"agree": 6, "disagree": 0}, "on_each_pair's_order": {"agree": 15, "disagree": 0}, "mean_difference": 2.38, "mean_absolute_difference_as_percent_of_the_mean_size": 16.8, "mean_absolute_difference_in_changes_between_members_as_percent_of_their_mean_size": 59.5}, "HSE06 against r²SCAN+rVV10": {"on_each_member's_sign": {"agree": 6, "disagree": 0}, "on_each_pair's_order": {"agree": 15, "disagree": 0}, "mean_difference": 0.183, "mean_absolute_difference_as_percent_of_the_mean_size": 1.8, "mean_absolute_difference_in_changes_between_members_as_percent_of_their_mean_size": 20.7}}}, {"quantity": "the wurtzite phase's C33, in GPa", "methods_and_checks": ["DFT, for one domain at 0 K, from structures that the learned potential PET-MAD proposed. Each functional has its own relaxations. Against measurements, the stiffness of stress-free cells in r²SCAN+rVV10 had errors of −16 to +14% (19 values) in AlN and its alloys."], "members": [{"member": "n = 0 (Al36Sc12N48)", "r²SCAN+rVV10": 248.0, "r²SCAN": 251.0, "PBEsol": 224.0, "LDA": 230.0, "HSE06": 246.0}, {"member": "n = 1 (Al35Sc12InN48)", "r²SCAN+rVV10": 252.0, "r²SCAN": 254.0, "PBEsol": 229.0, "LDA": 236.0, "HSE06": 251.0}, {"member": "n = 2 (Al34Sc12In2N48)", "r²SCAN+rVV10": 254.0, "r²SCAN": 255.0, "PBEsol": 231.0, "LDA": 238.0, "HSE06": 252.0}, {"member": "n = 4 (Al32Sc12In4N48)", "r²SCAN+rVV10": 251.0, "r²SCAN": 252.0, "PBEsol": 230.0, "LDA": 238.0, "HSE06": 250.0}, {"member": "n = 6 (Al30Sc12In6N48)", "r²SCAN+rVV10": 245.0, "r²SCAN": 247.0, "PBEsol": 227.0, "LDA": 235.0, "HSE06": 246.0}, {"member": "n = 8 (Al28Sc12In8N48)", "r²SCAN+rVV10": 246.0, "r²SCAN": 247.0, "PBEsol": 228.0, "LDA": 237.0, "HSE06": 247.0}], "agreement": {"margin": 1.5, "all methods": {"on_each_member's_sign": {"agree": 6, "disagree": 0}, "on_each_pair's_order": {"agree": 4, "disagree": 3, "too_close_to_tell": 8}}, "r²SCAN against r²SCAN+rVV10": {"on_each_member's_sign": {"agree": 6, "disagree": 0}, "on_each_pair's_order": {"agree": 11, "disagree": 0, "too_close_to_tell": 4}, "mean_difference": 1.67, "mean_absolute_difference_as_percent_of_the_mean_size": 0.7, "mean_absolute_difference_in_changes_between_members_as_percent_of_their_mean_size": 21.2}, "PBEsol against r²SCAN+rVV10": {"on_each_member's_sign": {"agree": 6, "disagree": 0}, "on_each_pair's_order": {"agree": 9, "disagree": 2, "too_close_to_tell": 4}, "mean_difference": -21.2, "mean_absolute_difference_as_percent_of_the_mean_size": 8.5, "mean_absolute_difference_in_changes_between_members_as_percent_of_their_mean_size": 71.2}, "LDA against r²SCAN+rVV10": {"on_each_member's_sign": {"agree": 6, "disagree": 0}, "on_each_pair's_order": {"agree": 6, "disagree": 2, "too_close_to_tell": 7}, "mean_difference": -13.7, "mean_absolute_difference_as_percent_of_the_mean_size": 5.5, "mean_absolute_difference_in_changes_between_members_as_percent_of_their_mean_size": 100.0}, "HSE06 against r²SCAN+rVV10": {"on_each_member's_sign": {"agree": 6, "disagree": 0}, "on_each_pair's_order": {"agree": 10, "disagree": 0, "too_close_to_tell": 5}, "mean_difference": -0.667, "mean_absolute_difference_as_percent_of_the_mean_size": 0.5, "mean_absolute_difference_in_changes_between_members_as_percent_of_their_mean_size": 36.4}}}]}